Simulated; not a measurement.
{"formula": "CeOs4Sb12", "space_group": "Im-3", "property": "Mössbauer parameters", "of": {"nucleus": "121Sb"}, "method": {"name": "r²SCAN", "program": "dft", "known_error": "In our tests its isomer shifts missed 16 measured ones by 0.5 mm/s on average, and its quadrupole couplings missed 83 measured ones of various elements, three of them Sb's, by 10% in the median."}, "notes": ["The parameters are for atoms at rest. Velocities are for the γ ray of 37.13 keV. The coupling is eQVzz, for the ground level's tabulated quadrupole moment Q of −543 mb (Stone, IAEA, INDC(NDS)-0833, 2021).", "The hyperfine field rests on the calculated magnetic order, leaves out its orbital and dipolar parts, and isn't given as a value. At Sb in Pd₂MnSb it was 15% too large (Phys. Rev. C 13, OSTI 7362589).", "The isomer shift is against InSb, from the density at the nucleus by a straight line that is fitted to the measured shifts of 16 sites. In our tests that line put InSb itself at +0.47 mm/s, and not at zero. How well it ranks similar crystals hasn't been tested.", "Spin–orbit coupling is left out, which can move the gradients at and beside Ce, Os and Sb. In our tests it moved some heavy elements' by next to nothing, and Bi's in Bi₂Se₃ by over half.", "The gradients are those of the magnetic state, whose order, uneven filling of the orbitals or slight distortion can give a site a gradient or an asymmetry that the structure's symmetry forbids.", "The remaining notes are on the crystal's structure and ground state.", "r²SCAN leaves the 4f electron of trivalent Ce at the Fermi level, which can make an insulator a metal. A partly filled 4f shell has several states in r²SCAN, and a calculation can end in one that is up to 0.1 eV per atom above the lowest.", "r²SCAN can give a metal moments that are too large, or that the real one lacks, and can choose the wrong order."], "caution": "The crystal's structure or ground state is in some doubt; see the notes after the results.", "structure": {"cell": {"a": 9.356}, "sites": [["Ce", "2a", 0, 0, 0], ["Os", "8c", 0.25, 0.25, 0.25], ["Sb", "24g", 0, 0.1565, 0.3393]], "relaxed_in": "r²SCAN", "starting_structure": "a calculated one from the Materials Project"}, "values": {"sites": {"Sb": {"isomer_shift_mm_per_s": 0.08, "quadrupole_coupling_mm_per_s": 8.95, "Vzz_1e21_V_per_m2": -20.4, "asymmetry": 0.43, "Vzz_axis": "along ⟨100⟩", "contact_hyperfine_field_T": null}}}, "ground_state": {"method": "r²SCAN", "program": "dft", "energy_above_hull_meV_per_atom": 0, "magnetic_order": "ferrimagnetic", "kind_of_order_is_decided_in_this_method": false}, "notes_on_the_results": {"notes": ["At Sb the calculation gives a contact hyperfine field of +1.3 T, counted as positive along the crystal's net spin moment.", "By Löwdin's projections, Sb's valence shell holds 1.65 s and 3.29 p electrons, of which the p orbital along the axis of Vzz holds 1.19 electrons, and the two across it 1.05 each on average. These counts move charge from anions to cations, so they compare only between sites with like neighbours, and to about 0.03 electron. In our tests an imbalance of under 0.2 electron followed the gradient poorly. In a few test crystals an s electron was worth about −19 mm/s of shift, and a p electron +1.", "The remaining notes are on the crystal's structure and ground state.", "The magnetic order is undecided, since the states that were compared may fill their orbitals differently."]}, "run_times": {"this_property": ["r²SCAN single point with electric field gradients, 2 runs (17 atoms, spin-polarised): 4.7 min (6×6×6 k-mesh) and 8.9 min (8×8×8 k-mesh) on 16 vCPUs (AMD EPYC).", "r²SCAN single point (17 atoms, 6×6×6 k-mesh, spin-polarised): 5.3 min on 16 vCPUs (AMD EPYC).", "Together these used 5.0 vCPU-hours."]}}